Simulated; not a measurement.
{"material": "amorphous Sb₃₇Ge₃₂S₃₁", "family": "selector and phase-change alloys", "design": {"base": "Ge", "second": "S", "second_percent": 31, "third": "Sb", "third_percent": 37, "fourth": null, "fourth_percent": 0}, "nominal_atomic_percent": {"Ge": 32.0, "S": 31.0, "Sb": 37.0}, "method": "One cell of this glass, which learned potentials quenched from the melt and DFT then relaxed. One cell's values scatter about the glass's. The melts were cooled under a load, which was chosen to bring six trial glasses near their measured densities. So fast a quench leaves more disorder than a real glass has, and the composition may really crystallise or unmix. VASP then calculated the cells in r²SCAN+rVV10 at one k-point, without spin. A cell counts as relaxed if no force is over 0.15 eV/Å. A learned potential proposes how the ions follow a strain or a field, and directions in which it slides are pinned. That can leave one cell's modulus a fifth too high. The moduli are Voigt's averages, an upper bound. Neighbours are counted within 0.4 Å of the sum of their covalent radii but not across four-membered rings, and their means are over the atoms. The mean bond length averages each kind of bond's median. The formation energy is from the elements' crystals and molecules, whose runs had their own cutoff and k-meshes, with no correction. The electrons' responses are plain r²SCAN's. The spectrum is of independent electrons on a finer mesh, with the empty bands raised by HSE06's shift. Tauc's line is fitted where α is 100,000 to 400,000 per cm. The index is at 1550 nm, from that spectrum alone. The index leaves out the defects' absorption, below the Tauc gap or under 0.25 eV in r²SCAN. A nearly gapless cell's index can be a fifth from the others'.", "check_against_measurements": {"summary": "Against measurements on chalcogenide films and glasses, this method's mean error, and its root-mean-square error in a change, were: density 3% low and 4% (32 cases, and 1 with no value); Young's modulus 14% low and 20% (32 cases); index 7% high and 11% (18 cases); dielectric constant κ 4% high and 24% (8 cases, and 2 with no value); Tauc gap 22% low and 29% (27 cases). Over amorphous materials of all sorts, they were 1% high and 2% for 50 bond lengths, and 1% high and 13% for 53 coordination numbers. Between like materials the Tauc gap did no better than predicting no change. There were too few cases to judge dielectric constant κ. No formation energy or thermal conductivity was compared.", "properties": {"density": {"bar": "met", "least_change_taken_as_resolved": "10%"}, "Young's modulus": {"bar": "missed, with an error in a change of 20%, against a bar of 13% and 44% for predicting no change", "least_change_taken_as_resolved": "22%"}, "refractive index": {"bar": "missed, with an error in a change of 11%, against a bar of 3.5% and 22% for predicting no change", "least_change_taken_as_resolved": "13%"}, "mean bond length": {"bar": "missed, with an error in a change of 2.7% among films, against a bar of 2% and 22% for predicting no change", "least_change_taken_as_resolved": "4%"}, "mean coordination number": {"bar": "missed, with an error in a change of 13% (15% among films), against a bar of 10% and 69% for predicting no change", "least_change_taken_as_resolved": "17%"}}, "failed": {"Tauc gap, between like materials": "an error in a change of 29%, against a bar of 9% and 24% for predicting no change"}}, "atoms_in_the_cell": {"Ge": 33, "S": 32, "Sb": 38}, "density_g_per_cm3": 4.746, "youngs_modulus_gpa": 36.316, "mean_coordination": 3.068, "mean_bond_length_angstrom": 2.569, "formation_energy_ev_per_atom": -0.026, "bulk_modulus_gpa": 27.322, "shear_modulus_gpa": 14.203, "failures": [], "structure_from_the_learned_potential": {"cubic_cell_side_angstrom": 14.072, "positions_angstrom": {"Ge": [[9.007, 12.644, 4.711], [5.747, 13.78, 5.77], [10.337, 7.006, 9.738], [8.915, 1.049, 5.055], [9.981, 4.173, 11.674], [2.3, 2.388, 9.304], [5.732, 9.933, 4.57], [7.253, 6.02, 8.285], [6.064, 10.16, 8.907], [0.303, 12.377, 5.08], [13.831, 5.46, 4.269], [4.073, 3.538, 0.243], [6.8, 1.466, 12.74], [1.791, 8.589, 8.523], [12.32, 4.078, 0.666], [1.242, 9.964, 4.647], [4.734, 9.732, 6.851], [4.148, 3.936, 11.884], [0.335, 0.412, 7.391], [8.495, 1.44, 9.161], [3.636, 5.667, 1.311], [6.825, 7.984, 9.852], [10.864, 11.831, 6.062], [0.404, 3.178, 5.186], [7.584, 8.482, 5.533], [10.6, 9.375, 5.713], [0.753, 4.286, 8.708], [1.685, 6.68, 0.144], [6.426, 3.338, 11.178], [12.043, 0.113, 0.876], [12.324, 7.925, 6.793], [12.399, 12.781, 11.626], [1.098, 8.006, 2.226]], "S": [[12.216, 12.839, 4.535], [9.627, 0.946, 7.219], [13.982, 12.293, 7.354], [1.992, 10.078, 1.831], [11.399, 5.862, 11.373], [0.263, 8.966, 6.766], [13.488, 9.075, 3.421], [7.907, 5.014, 11.681], [10.341, 3.411, 13.763], [3.182, 1.965, 11.325], [11.173, 11.292, 12.776], [5.115, 0.188, 7.855], [1.764, 4.404, 6.683], [4.733, 7.98, 3.8], [11.501, 13.454, 9.717], [12.17, 8.084, 9.037], [6.724, 1.555, 4.91], [3.031, 4.894, 3.328], [8.923, 8.501, 10.6], [9.506, 5.72, 8.166], [0.228, 11.66, 11.592], [4.396, 10.593, 10.375], [8.934, 9.182, 7.248], [6.738, 6.454, 6.129], [9.389, 8.37, 4.064], [12.404, 5.767, 6.121], [7.255, 12.098, 6.048], [10.496, 2.595, 10.179], [1.028, 0.542, 9.489], [3.214, 11.38, 6.887], [3.64, 7.844, 7.462], [12.616, 0.695, 12.766]], "Sb": [[3.956, 2.304, 7.162], [5.246, 13.608, 11.655], [7.842, 5.44, 1.46], [7.649, 12.027, 11.913], [1.706, 2.492, 1.046], [12.126, 4.026, 8.348], [10.541, 11.354, 8.803], [7.778, 12.282, 9.054], [12.425, 1.937, 6.416], [9.775, 2.487, 2.97], [9.168, 0.303, 12.423], [1.864, 0.704, 5.128], [0.494, 4.357, 13.244], [6.541, 3.369, 8.488], [5.855, 13.456, 1.949], [3.913, 12.838, 14.049], [7.202, 9.512, 13.385], [12.611, 2.169, 2.515], [11.857, 6.064, 2.374], [4.037, 12.661, 4.089], [9.489, 5.245, 3.815], [9.407, 13.971, 1.181], [11.146, 8.739, 1.346], [13.988, 12.517, 1.527], [5.68, 7.378, 1.637], [9.615, 11.374, 2.337], [2.095, 6.909, 4.441], [2.267, 11.246, 9.156], [9.224, 7.44, 13.806], [1.28, 0.039, 13.536], [5.272, 7.12, 11.926], [6.937, 10.634, 1.907], [4.043, 9.933, 0.448], [2.728, 8.506, 12.398], [1.113, 6.546, 10.164], [13.306, 10.38, 13.695], [6.369, 2.492, 1.101], [3.8, 5.64, 9.896]]}}, "structure_relaxed_by_dft": {"cubic_cell_side_angstrom": 14.123, "positions_angstrom": {"Ge": [[9.048, 12.743, 4.74], [5.692, 13.881, 5.642], [10.365, 7.04, 9.823], [8.993, 1.08, 5.159], [10.093, 4.196, 11.757], [2.271, 2.279, 9.299], [5.63, 9.804, 4.604], [7.29, 5.967, 8.39], [6.046, 10.135, 8.944], [0.418, 12.241, 5.098], [13.915, 5.556, 4.185], [4.105, 3.405, 0.21], [6.786, 1.398, 12.634], [1.714, 8.574, 8.603], [12.42, 4.046, 0.727], [1.328, 9.788, 4.794], [4.69, 9.668, 6.918], [4.206, 3.889, 11.912], [0.232, 0.368, 7.396], [8.601, 1.566, 9.174], [3.764, 5.536, 1.312], [6.846, 7.957, 9.909], [10.881, 11.747, 6.052], [0.356, 3.293, 5.288], [7.47, 8.443, 5.689], [10.495, 9.308, 5.8], [0.727, 4.238, 8.881], [1.846, 6.581, 0.12], [6.509, 3.35, 11.176], [12.001, 0.14, 0.84], [12.313, 7.868, 6.786], [12.455, 12.755, 11.626], [1.498, 7.987, 2.168]], "S": [[12.303, 12.555, 4.49], [9.684, 0.744, 7.316], [13.98, 12.267, 7.353], [2.327, 10.092, 1.857], [11.444, 5.938, 11.49], [0.18, 8.966, 6.826], [13.84, 8.867, 3.298], [7.998, 4.98, 11.806], [10.443, 3.384, 13.82], [3.228, 1.904, 11.314], [11.128, 11.466, 12.896], [4.957, 0.164, 7.729], [1.669, 4.49, 6.827], [4.946, 7.628, 3.958], [11.531, 13.461, 9.713], [12.197, 8.078, 9.044], [6.821, 1.63, 4.978], [3.109, 4.724, 3.309], [8.91, 8.447, 10.772], [9.553, 5.753, 8.236], [0.192, 11.64, 11.593], [4.357, 10.592, 10.408], [8.856, 9.174, 7.37], [6.747, 6.333, 6.244], [9.223, 8.419, 4.169], [12.43, 5.749, 6.022], [7.173, 12.164, 5.88], [10.664, 2.639, 10.198], [0.935, 0.489, 9.532], [3.18, 11.323, 6.912], [3.573, 7.792, 7.575], [12.625, 0.695, 12.745]], "Sb": [[3.808, 2.298, 7.01], [5.105, 13.674, 11.559], [8.217, 5.897, 1.227], [7.517, 12.032, 11.913], [1.699, 2.388, 0.99], [12.133, 4.047, 8.416], [10.547, 11.355, 8.831], [7.759, 12.261, 9.075], [12.4, 2.025, 6.456], [9.902, 2.599, 3.114], [9.146, 0.214, 12.262], [1.86, 0.89, 5.233], [0.503, 4.321, 13.299], [6.578, 3.367, 8.514], [5.87, 13.765, 1.783], [3.848, 12.98, 14.041], [7.489, 9.568, 13.448], [12.695, 2.11, 2.564], [12.021, 6.21, 2.217], [3.87, 13.163, 3.811], [9.698, 5.455, 3.731], [9.255, 0.224, 0.999], [11.261, 9.804, 2.171], [14.069, 12.672, 1.481], [5.704, 7.396, 1.639], [9.238, 11.788, 2.235], [2.31, 6.812, 4.431], [2.22, 11.264, 9.171], [9.87, 8.116, 0.235], [1.132, 0.041, 13.381], [5.273, 7.117, 11.972], [6.715, 10.557, 1.903], [4.173, 10.059, 0.202], [2.713, 8.436, 12.382], [1.071, 6.555, 10.316], [13.107, 10.435, 14.051], [6.449, 2.456, 0.989], [3.764, 5.616, 9.976]]}}, "run_times": ["melt and quench on a learned NEP in LAMMPS, and an anneal on PET-MAD-S 1.6, 6 runs (97 to 103 atoms): 974 to 1,305 s each on 4 vCPUs (AMD EPYC).", "r²SCAN+rVV10 relaxation in VASP, 6 runs (97 to 103 atoms): 326 to 1,597 s each on 16 vCPUs (AMD EPYC, Intel Xeon).", "r²SCAN response to a field in VASP, 2 runs (97 to 103 atoms): 1,944 to 3,195 s each on 16 vCPUs (AMD EPYC, Intel Xeon).", "r²SCAN+rVV10 force constants in VASP, 2 runs (97 to 103 atoms): 548 to 876 s each on 16 vCPUs (AMD EPYC, Intel Xeon).", "r²SCAN+rVV10 elastic constants in VASP, 6 runs (97 to 103 atoms): 814 to 1,467 s each on 16 vCPUs (AMD EPYC, Intel Xeon).", "HSE06 levels in VASP, 4 runs (97 to 103 atoms): 157 to 383 s each on 16 vCPUs (AMD EPYC, Intel Xeon).", "r²SCAN optical spectrum in VASP, 4 runs (97 to 103 atoms): 393 to 588 s each on 16 vCPUs (AMD EPYC, Intel Xeon).", "r²SCAN response to a field in VASP, with no result, 2 runs: 65 to 9,250 s each on 16 vCPUs (AMD EPYC, Intel Xeon)."]}